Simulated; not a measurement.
{"formula": "MnTe2O5", "space_group": "Pbcn", "property": "lattice thermal conductivity", "of": {"temperature_K": 600}, "method": {"name": "the phonons' Boltzmann equation with three-phonon, four-phonon and isotope scattering but none by spins, and wave-like tunnelling between branches, on forces from r²SCAN+U", "program": "The DFT code, phono3py 4.13 and FourPhonon 1.3, with our own scripts for the force constants", "known_error": "In our tests near 300 K, some in PBEsol, crystals that were too anharmonic for this method or had imaginary modes came out at 0.3 to 4 times the measured value."}, "notes": ["The forces are those of the antiferromagnetic state that was calculated, at 0 K. Heat that the spins carry is left out, and so is their scattering of phonons. That scattering would lower the lattice's part, above all where the spins are disordered. In our test at 300 K, MnF₂, MnO and MnTe, and NiO and Fe₂O₃ with a U, came out at 0.7 to 1.4 times their measured conductivities, but Cr₂O₃ at 3.4 times.", "An element's sites are numbered in the order in which the structure lists them.", "Wavevectors q are in the reciprocal axes of the conventional cell.", "The values leave out spin–orbit coupling.", "The remaining notes are on the crystal's structure and ground state.", "A real form can lie above another if it is made at high pressure or temperature. DFT can also misrank two forms, as r²SCAN puts rutile above anatase, and hcp Co above bcc.", "In our tests on oxides of divalent Mn or Ni, the gap in r²SCAN with a U was mostly too narrow, by up to 1.8 eV.", "r²SCAN+U can choose the wrong magnetic order, or give one to a crystal that really has none."], "caution": "Some of these results are doubtful; see the notes after them.", "values": {"conductivity_W_per_m_K": null}, "structure": {"cell": {"a": 7.362, "b": 10.95, "c": 6.164}, "sites": [["Mn", "4c", 0, 0.0572, 0.25], ["Te", "8d", 0.1316, 0.3445, 0.0163], ["O", "4c", 0, 0.4347, 0.25], ["O", "8d", 0.1554, 0.0656, 0.5488], ["O", "8d", 0.1935, 0.2101, 0.1876]], "relaxed_in": "r²SCAN+U (U = 1.7 eV on Mn)", "starting_structure": "a measured one from the Crystallography Open Database"}, "ground_state": {"method": "r²SCAN+U", "program": "dft", "energy_above_hull_meV_per_atom": 13, "magnetic_order": "antiferromagnetic"}, "notes_on_the_results": {"notes": ["The conductivity isn't settled, since at 600 K the calculated widths of its phonons are on average 8.0% of their frequencies, and we trust this perturbation theory only up to 8%. The fitted force constants give no imaginary phonon.", "The solution itself came to 1.16 W/(m K), as a mean over directions. That and the figures below may be far off, and count as no values. In our tests, crystals that were too anharmonic mostly came out at 0.4 to 0.9 times their measured conductivities, but CuI at 4 times. The force constants were fitted to the forces in 46 randomly displaced supercells, with Born charges found by perturbation theory with PBEsol+U, on the crystal as relaxed in that, with a U of 3.9 eV on Mn.", "By direction, the solution came to 1.24 W/(m K) along a, 1.12 along b and 1.11 along c.", "The heat capacity is 2.50 MJ/(m³ K). In displacements as large as classical thermal motion's, the cubic forces are 23% of the harmonic ones. The strongest bonds set that figure, which says little of a loosely held atom. Over all the modes, most of which carry little heat, the phonons' widths are on average 8.0% of their frequencies. Four-phonon collisions make 19% of the scattering of those that carry the heat.", "Half of the heat is carried by phonons below 39 cm⁻¹, and nine tenths below 190, in a spectrum that reaches 784 and whose widest gap runs from 591 to 661. Half is carried by free paths of over 7.6 nm, in modes that hold 0.61% of the heat capacity. Half is carried by phonons that are faster than 2.0 km/s, and half by those that live longer than 3.7 ps. These medians follow whichever modes still carry the heat, so more scattering can raise them.", "By frequency, in steps of 50 cm⁻¹ from zero, the shares of the heat are 65, 17, 5, 4, 2, 1 and 2%, with 5% above 350. By branch, counted from the lowest at each wavevector, the first 6 carry 27, 18, 17, 6, 3 and 2%, and the other 90 together 26%.", "These are the 8 modes with the largest shares of the heat on this mesh of 175 wavevectors, each with its number of equivalent wavevectors, its frequency, speed and lifetime, and their joint share: branch 3 at q = (0, 1/5, 0), ×2, 27 cm⁻¹, 4.3 km/s, 17 ps, 6.0%; branch 3 at q = (1/5, 0, 0), ×2, 37 cm⁻¹, 3.8 km/s, 7.2 ps, 3.5%; branch 1 at q = (0, 1/5, 1/7), ×4, 22 cm⁻¹, 2.2 km/s, 16 ps, 3.2%; branch 1 at q = (1/5, 1/5, 0), ×4, 27 cm⁻¹, 2.4 km/s, 10 ps, 2.9%; branch 1 at q = (1/5, 1/5, 1/7), ×8, 25 cm⁻¹, 1.9 km/s, 8.6 ps, 2.8%; branch 3 at q = (0, 0, 1/7), ×2, 29 cm⁻¹, 3.4 km/s, 7.0 ps, 2.2%; branch 2 at q = (1/5, 1/5, 1/7), ×8, 32 cm⁻¹, 2.0 km/s, 6.1 ps, 2.2%; branch 1 at q = (1/5, 0, 1/7), ×4, 21 cm⁻¹, 1.9 km/s, 13 ps, 2.2%. The modes nearest Γ also stand for the longer waves that the mesh misses, so their shares, and those of the lowest frequencies, depend on the mesh. The four-phonon rates are sampled at random, so the lifetime and share of a mode that is scattered mostly that way can be far off.", "It would be 14% higher without four-phonon scattering, the same with one isotope of each element, and the same by relaxation times. Tunnelling between modes gives 45% of it, or 0.52 W/(m K), which is left out of the shares of the heat above. Our own correction for the longest sound waves, which phono3py's mesh samples poorly, gives 9% of the conductivity. In grains of 100 nm, whose walls scatter every phonon, it is 1.07 W/(m K), or 92% as much. Of the heat in those grains, tunnelling aside, half is carried below 44 cm⁻¹ and nine tenths below 210, and the lowest three branches carry 57%. With the bulk crystal's tunnelling, the conductivity within such a grain is 1.15 W/(m K) along a, 1.01 along b and 1.05 along c. Tunnelling isn't calculated again for the mean values without four-phonon scattering, with one isotope of each element and in grains, but is held at 0.52 W/(m K).", "By the fitted force constants, the lowest optical mode at Γ is 31 cm⁻¹, moving the atoms mostly along c, with 75% of its kinetic energy on Te and 20% on O (12% on O1); and the lowest mode of the waves that double the cell, at q = (0, 1/2, 0), is 27 cm⁻¹, moving the atoms mostly along c, with 73% of its kinetic energy on Te and 19% on O. Under 40 cm⁻¹ the fit can be off by tens of cm⁻¹, and can hide a weak instability.", "At 600 K its phonons are strongly damped. Heat then also shifts their frequencies, which is left out, and can change the value by a third or more.", "A separate calculation of its harmonic spectrum, by frozen waves, found no imaginary mode at its own wavevectors.", "The remaining notes are on the crystal's structure and ground state.", "Another structure of this formula, a measured one (COD 9009835) in space group P4_2/nbc, lies 10 meV per atom below the crystal."]}, "run_times": {"this_property": ["Drawing of randomly displaced supercells: 2 s on 4 vCPUs (AMD EPYC).", "r²SCAN+U single point, 50 runs (spin-polarised): from 19 s (96 atoms, 2 k-points) to 3.2 min (160 atoms, 4 k-points) on 16 vCPUs, summing to 45 min.", "PBEsol+U single point, 2 runs (32 atoms, spin-polarised): 21 s (24 k-points) and 2.6 min (90 k-points) on 4 vCPUs.", "PBEsol+U relaxation (32 atoms, 24 k-points, spin-polarised, 7 steps): 57 s on 4 vCPUs (Intel Xeon 6975P-C).", "PBEsol+U single point with band energies, 3 runs (32 atoms, 90 k-points, spin-polarised): from 70 s (bands at 10 k-points) to 3.5 min (bands at 76 k-points) on 4 vCPUs (Intel Xeon), summing to 6.4 min.", "PBEsol+U DFPT permittivity and Born charges with their ground state (32 atoms, 36 k-points, 192-point k-mesh for the field's response in a reduced basis, spin-polarised): 8.6 min on 32 vCPUs (AMD EPYC).", "phono3py and FourPhonon, phonon Boltzmann transport with three-phonon scattering and randomly sampled four-phonon processes, after a fit of force constants to given forces (32 atoms, 175 three-phonon q-points): 7.2 min on 16 vCPUs (AMD EPYC).", "Together these used 19 vCPU-hours."]}}